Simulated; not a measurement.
{"formula": "Ni2AgIn2", "space_group": "P4/mbm", "property": "orbital make-up of the electronic states", "method": {"name": "r²SCAN, with Löwdin's projections of the states", "program": "our DFT code", "known_error": "In our tests on 61 crystals, our DFT code and VASP agreed within 0.05 eV on a centre and 1 point on a share nine times in ten, but another choice of orbitals often changes a share by 10 to 60% of itself, and typically moves a centre by 0.1 eV, or by 0.3 for an early metal's d and 0.7 for a metal's p."}, "notes": ["Our DFT code projects the states on free atoms' orbitals, made orthogonal by Löwdin's method, and our own script averages over energy, so counts and shares are approximate.", "A shell's centre is the mean energy of the middle 80% of its filled states, over all its element's atoms, and its marks are the means around their 10% and 90% points. Its count includes its share of the bonds, so a formally empty shell has one too.", "Energies are from the Fermi level, and states are counted down to −12 eV, or −17 for In 5s and In 5p. A shell may have gaps between its marks, so its centre is a mean and needn't be a level. Weight in a distant band can pull a mark far out, and the centre too.", "Densities of states are of both spins, and are converged to about 5%, except beside narrow peaks and in dips. Those at the Fermi level are averaged over about 0.1 eV, so beside a steep edge they take in its tail.", "The rest of the states lies in shells that aren't named, such as most elements' outer s, or in no orbital, as between the atoms. Most metals' empty p shells aren't projected on, so their neighbours' counts and shares take in part of that weight.", "These states are calculated without spin–orbit coupling, which would split In 5p."], "structure": {"cell": {"a": 7.17, "c": 3.105}, "sites": [["Ni", "4g", 0.1281, 0.6281, 0], ["Ag", "2a", 0, 0, 0], ["In", "4h", 0.3322, 0.8322, 0.5]], "relaxed_in": "r²SCAN", "starting_structure": "a calculated one from the Alexandria database"}, "values": {"filled_shells": {"Ni 3d": {"electrons_per_atom": 9.0, "centre_eV": -1.57, "lower_mark_eV": -2.8, "upper_mark_eV": -0.7}, "Ag 4d": {"electrons_per_atom": 9.8, "centre_eV": -4.95, "lower_mark_eV": -5.8, "upper_mark_eV": -3.6}, "In 5s": {"electrons_per_atom": 1.2, "centre_eV": -6.2, "lower_mark_eV": -9.0, "upper_mark_eV": -2.5}, "In 5p": {"electrons_per_atom": 2.4, "centre_eV": -3.59, "lower_mark_eV": -7.4, "upper_mark_eV": -0.7}}, "states_at_the_fermi_level_per_eV_per_atom": 0.44, "mean_states_per_eV_per_atom_in_ranges_from_the_fermi_level": {"−1.5 to 0 eV": 1.34, "−0.3 to 0 eV": 0.52, "0 to 0.3 eV": 0.36, "0 to 1.5 eV": 0.23}, "shares_at_the_fermi_level_percent": {"Ni 3d": 52, "In 5p": 32, "In 5s": 5, "Ag 4d": 2, "the rest": 9}, "states_at_the_fermi_level_per_eV_per_atom_of_its_element": {"Ni 3d": 0.57, "Ag 4d": 0.051, "In 5s": 0.051, "In 5p": 0.35}}, "ground_state": {"method": "r²SCAN", "program": "our DFT code", "energy_above_hull_meV_per_atom": 105, "magnetic_order": "none"}, "notes_on_the_results": {"notes": ["Within 1.5 eV of the Fermi level the density of states, per eV and atom and averaged over about 0.1 eV, is highest (2.95) at −1.15 eV. It stays above half of that from −2.28 to −0.93 eV, which reaches beyond those 1.5 eV. Within 1.5 eV of the Fermi level it is lowest (0.17) at +1.10 eV."]}, "run_times": {"this_property": ["Our DFT code, r²SCAN single point with density of states (10 atoms, 275 k-points, 1,701-point k-mesh for the density of states): 13 s on 16 vCPUs (AMD EPYC)."]}}